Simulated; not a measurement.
{"formula": "Ca2NiWO6", "space_group": "C2/m", "property": "effective masses", "method": {"name": "r²SCAN+U without spin–orbit coupling or phonons, as the bare bands' conductivity masses, averaged over each edge's carriers at 300 K", "program": "The DFT code and BoltzTraP2 26.3.1"}, "notes": ["A carrier's mass is the harmonic mean over directions.", "The distance to the next band is the least at one k-point, among the states within 0.1 eV of the edge.", "Spin–orbit coupling on its heavy atoms can change the masses markedly.", "The moments are held in their order, which a real crystal may have lost at 300 K. Another order, even of nearly the same energy, can halve or double a heavy mass.", "These masses can depend strongly on the U, and with the same U two codes differed by a quarter in one of our tests. Real carriers in such a crystal may hop as small polarons, which are left out.", "The remaining notes are on the crystal's structure and ground state.", "In our tests on oxides of divalent Mn or Ni, the gap in r²SCAN with a U was mostly too narrow, by up to 1.8 eV.", "r²SCAN+U can choose the wrong magnetic order, or give one to a crystal that really has none."], "caution": "Some of these results are doubtful; see the notes after them.", "structure": {"cell": {"a": 9.445, "b": 5.47, "c": 5.484, "beta": 125.32}, "sites": [["Ca", "4i", 0.2505, 0, 0.7336], ["Ni", "2a", 0, 0, 0], ["W", "2d", 0, 0.5, 0.5], ["O", "4i", 0.2615, 0, 0.1647], ["O", "8j", 0.0529, 0.256, 0.3132]], "relaxed_in": "r²SCAN+U (U = 2.4 eV on Ni and 3 eV on W)", "starting_structure": "a calculated one from the Alexandria database"}, "values": {"electron_mass_mₑ": 5.9, "electron_masses_by_direction_mₑ": {"along b": 4.6, "at 7° from the normal to the ab plane": 5.2, "at 7° from a": 10}, "electron_density_of_states_mass_mₑ": 12, "effective_density_of_conduction_states_at_300_K_per_cm3": 1.1e+21, "distance_to_the_next_conduction_band_of_its_spin_eV": 0.0, "hole_mass_mₑ": 2.8, "hole_masses_by_direction_mₑ": {"at 3° from the normal to the bc plane": 1.8, "along b": 3.8, "at 3° from c": 4.1}, "hole_density_of_states_mass_mₑ": 4.6, "effective_density_of_valence_states_at_300_K_per_cm3": 2.4e+20, "distance_to_the_next_valence_band_of_its_spin_eV": 0.0}, "ground_state": {"method": "r²SCAN+U", "program": "dft", "energy_above_hull_meV_per_atom": 21, "magnetic_order": "antiferromagnetic"}, "notes_on_the_results": {"notes": ["The magnetic cell is twice as large as the crystal's primitive cell. That folds the bands, so the next band can be the same one, brought from another wavevector.", "The remaining notes are on the crystal's structure and ground state.", "The crystal lies 21 meV per atom above another structure of this formula, a measured one (COD 7222333) in space group P2_1/c."], "on_the_method": {"known_error": "We have no test on magnets or on bands as narrow as its electrons', whose masses depend strongly on the functional and the U, and whose real carriers often hop as small polarons."}}, "run_times": {"this_property": ["r²SCAN+U single point with band energies, 6 runs (20 atoms, 192 k-points, spin-polarised): from 36 s (bands at 78 k-points) to 1.8 min (bands at 320 k-points) on 16 vCPUs (Intel Xeon), summing to 7.4 min.", "BoltzTraP2, band interpolation and Boltzmann transport (20 atoms, 20 bands, 595 irreducible k-points): 10 s on 4 vCPUs (Intel Xeon).", "Together these used 2.0 vCPU-hours."]}}